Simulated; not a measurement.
{"formula": "FePdPt14", "space_group": "Amm2", "property": "relaxed structure and formation energy", "method": {"name": "r²SCAN", "program": "dft", "known_error": "On magnetic metals in our tests, it missed measured formation enthalpies by 0.08 eV per atom and volumes by 2% on average. Its competing phases and elements may have used any of our builds. Put on one zero, their energies agreed within 0.13 meV per atom in nine of ten, but about one magnetic run in fifty ended in another state."}, "notes": ["A learned potential took the relaxation's first steps, and DFT finished it. No distortion of lower symmetry was looked for, except any that an order of spins or orbitals brings, so the crystal may be unstable against one.", "The values with spin–orbit coupling rest on a further run, with no atom moved and the spins started along c. All the others leave it out.", "The hull is built from a list of measured and predicted phases of these elements, in the same method. Most of those were relaxed by a learned potential and then loosely by DFT, which in a few left the potential's cell as it was.", "In our tests the cohesive energies of 22 transition metals missed by 0.4 eV per atom on average, and a compound carries its elements' errors in proportion.", "The states at the Fermi level are averaged over about 0.1 eV.", "A label such as Pt1 counts that element's sites, in the structure's order.", "The formation energy is relative to ferromagnetic bcc Fe, fcc Pd (ferromagnetic in r²SCAN, unlike the real metal; the moments lower that metal by about 10 meV per Pd atom) and fcc Pt.", "Our list of phases has no other structure of this formula, so none was compared.", "r²SCAN puts the magnetic metals Cr, Fe and Co too low in energy beside many of their compounds, so one that has been made can seem unstable, most of all where that element is among its competing phases. In our tests, the formation energies of CoSb, Co₂P, Zr₂Co, HfCo₂, FeGe, FeSi and Cr₃Si lay about 0.1 to 0.2 eV per atom above measured ones, but those of Pt's alloys with Cr or Fe (CrPt₃, FePt, FePt₃ and Fe₃Pt) lay about as far below.", "r²SCAN can give a metal moments that are too large, or that the real one lacks, and can choose the wrong order."], "values": {"formation_energy_eV_per_atom": -0.052, "energy_above_hull_meV_per_atom": 50, "cohesive_energy_eV_per_atom": 5.57, "band_gap_eV": 0.0, "states_at_fermi_level_per_eV_per_atom": 1.32, "unenhanced_sommerfeld_coefficient_mJ_per_K2_per_mol_of_atoms": 3.12, "density_g_per_cm3": 19.79, "volume_Å3_per_atom": 15.17, "magnetic_order": "ferromagnetic", "kind_of_order_is_decided_in_this_method": true, "net_moment_μB_per_formula_unit": 8.1, "formation_energy_with_spin_orbit_eV_per_atom": -0.048, "band_gap_with_spin_orbit_eV": 0.0, "states_at_fermi_level_with_spin_orbit_per_eV_per_atom": 1.28, "dimensions_of_bonding": 3, "is_polar": true, "nearest_neighbours_Å": {"Fe–Pt": 2.73, "Pt–Pt": 2.74, "Pd–Pt": 2.75}, "neighbours": {"Fe": "10 Pt (2 at 2.73, 6 at 2.74 and 2 at 2.78 Å) and 2 Pd at 2.76 Å [anticuboctahedron]", "Pd": "10 Pt at 2.75 to 2.78 Å and 2 Fe at 2.76 Å [anticuboctahedron]", "Pt1, Pt2 and Pt6": "12 Pt at 2.75 to 2.86 Å [anticuboctahedron]", "Pt3": "1 Fe at 2.73 Å and 11 Pt at 2.74 to 2.86 Å [cuboctahedron]", "Pt4": "11 Pt (6 at 2.76, 3 at 2.80 and 2 at 2.81 Å) and 1 Pd at 2.78 Å [cuboctahedron]", "Pt5": "8 Pt at 2.74 to 2.80 Å, 2 Fe at 2.74 and 2.78 Å and 2 Pd at 2.75 and 2.77 Å [anticuboctahedron]", "Pt7": "10 Pt at 2.74 to 2.86 Å, 1 Fe at 2.74 Å and 1 Pd at 2.76 Å [cuboctahedron]"}, "lowest_mixture_of_other_formulas": [{"formula": "FePt8", "space_group": "I4/mmm", "share_of_atoms": 0.562, "formation_energy_eV_per_atom": -0.168, "structure_is_from": "Alexandria"}, {"formula": "PdPt3", "space_group": "Cmmm", "share_of_atoms": 0.25, "formation_energy_eV_per_atom": -0.03, "structure_is_from": "Alexandria"}, {"formula": "Pt", "share_of_atoms": 0.188}], "energy_above_that_mixture_meV_per_atom": 50}, "structure": {"cell": {"a": 9.194, "b": 5.514, "c": 9.577}, "sites": [["Fe", "2a", 0, 0, 0], ["Pd", "2a", 0, 0, 0.4971], ["Pt", "2b", 0.5, 0, 0.1685], ["Pt", "2b", 0.5, 0, 0.6691], ["Pt", "4c", 0.242, 0, 0.8356], ["Pt", "4c", 0.2495, 0, 0.3339], ["Pt", "4d", 0, 0.2485, 0.2479], ["Pt", "4e", 0.5, 0.2495, 0.9189], ["Pt", "8f", 0.2439, 0.2481, 0.0832]], "relaxed_in": "r²SCAN", "before_relaxation": {"source": "a calculated one from the Alexandria database", "space_group": "Amm2", "cell": {"a": 9.268, "b": 5.561, "c": 9.656}, "sites": [["Fe", "2a", 0, 0, 0], ["Pd", "2a", 0, 0, 0.4976], ["Pt", "2b", 0.5, 0, 0.1682], ["Pt", "2b", 0.5, 0, 0.6687], ["Pt", "4c", 0.2427, 0, 0.8356], ["Pt", "4c", 0.2498, 0, 0.3338], ["Pt", "4d", 0, 0.2489, 0.248], ["Pt", "4e", 0.5, 0.2495, 0.9186], ["Pt", "8f", 0.2444, 0.2479, 0.0831]]}}, "run_times": {"relaxation_and_ground_state": ["The learned potential PET-OMat, first guess at the structure, which DFT may not use (16 atoms): 10 s on 4 vCPUs (AMD EPYC).", "r²SCAN single point, 2 runs (16 atoms): 51 s (48 k-points, spin-polarised) and 58 s (180 k-points, light settings) on 4 vCPUs (Intel Xeon).", "r²SCAN single point, 11 runs (spin-polarised): from 32 s (16 atoms, 180 k-points, light settings) to 3.5 min (32 atoms, 320 k-points) on 16 vCPUs, summing to 17 min.", "r²SCAN relaxation, 3 runs (spin-polarised): from 75 s (16 atoms, 180 k-points, 5 steps) to 4.0 min (32 atoms, 90 k-points, 4 steps) on 16 vCPUs, summing to 6.8 min.", "r²SCAN single point with band energies (16 atoms, 1,008 k-points, bands at 154 k-points, spin-polarised): 3.6 min on 16 vCPUs (Intel Xeon).", "r²SCAN single point with density of states (16 atoms, 108 k-points, 864-point k-mesh for the density of states, spin-polarised): 29 s on 16 vCPUs (AMD EPYC).", "r²SCAN+SOC single point with density of states (16 atoms, 108 k-points, 864-point k-mesh for the density of states): 1.8 min on 16 vCPUs (AMD EPYC).", "Together these used 8.1 vCPU-hours."]}}